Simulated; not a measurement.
{"formula": "SrNi2Te3O8Cl2", "space_group": "P2_1/c", "property": "effective masses", "method": {"name": "r²SCAN+U+rVV10 without spin–orbit coupling or phonons, as the bare bands' conductivity masses, averaged over each edge's carriers at 300 K", "program": "The DFT code and BoltzTraP2 26.3.1"}, "notes": ["The layers lie in the ab plane.", "A carrier's mass is the harmonic mean over directions.", "The distance to the next band is the least at one k-point, among the states within 0.1 eV of the edge.", "Spin–orbit coupling on its heavy atoms can change the masses markedly.", "The moments are held in their order, which a real crystal may have lost at 300 K. Another order, even of nearly the same energy, can halve or double a heavy mass.", "These masses can depend strongly on the U, and with the same U two codes differed by a quarter in one of our tests. Real carriers in such a crystal may hop as small polarons, which are left out.", "The remaining notes are on the crystal's structure and ground state.", "In our tests on oxides of divalent Mn or Ni, the gap in r²SCAN with a U was mostly too narrow, by up to 1.8 eV.", "r²SCAN+U+rVV10 can choose the wrong magnetic order, or give one to a crystal that really has none."], "caution": "Some of these results are doubtful; see the notes after them.", "structure": {"cell": {"a": 6.632, "b": 8.869, "c": 19.269, "beta": 109.04}, "sites": [["Sr", "4e", 0.0179, 0.0839, 0.2783], ["Ni", "4e", 0.3164, 0.5359, 0.6802], ["Ni", "4e", 0.4176, 0.7466, 0.8178], ["Te", "4e", 0.0364, 0.227, 0.615], ["Te", "4e", 0.3, 0.0688, 0.8942], ["Te", "4e", 0.4006, 0.608, 0.1337], ["Cl", "4e", 0.2335, 0.5892, 0.5524], ["Cl", "4e", 0.4585, 0.205, 0.5519], ["O", "4e", 0.0116, 0.0357, 0.8402], ["O", "4e", 0.1022, 0.7068, 0.8145], ["O", "4e", 0.1234, 0.0214, 0.6277], ["O", "4e", 0.2857, 0.194, 0.1817], ["O", "4e", 0.3157, 0.2343, 0.3571], ["O", "4e", 0.3216, 0.7339, 0.2], ["O", "4e", 0.38, 0.523, 0.3182], ["O", "4e", 0.414, 0.5208, 0.7955]], "relaxed_in": "r²SCAN+U+rVV10 (U = 2.4 eV on Ni)", "starting_structure": "a calculated one from the Materials Project"}, "values": {"electron_mass_mₑ": 5.2, "electron_masses_by_direction_mₑ": {"at 3° from c": 2.7, "along b": 8.0, "at 3° from the normal to the bc plane": 12}, "electron_mass_within_layers_mₑ": 8.1, "electron_density_of_states_mass_mₑ": 4.8, "effective_density_of_conduction_states_at_300_K_per_cm3": 2.6e+20, "distance_to_the_next_conduction_band_of_its_spin_eV": 0.0, "hole_mass_mₑ": 5.7, "hole_masses_by_direction_mₑ": {"at 23° from the normal to the bc plane": 4.2, "along b": 6.1, "at 6° from [10−1]": 8.0}, "hole_mass_within_layers_mₑ": 5.7, "hole_density_of_states_mass_mₑ": 5.8, "effective_density_of_valence_states_at_300_K_per_cm3": 3.5e+20, "distance_to_the_next_valence_band_of_its_spin_eV": 0.0}, "ground_state": {"method": "r²SCAN+U+rVV10", "program": "dft", "energy_above_hull_meV_per_atom": 0, "magnetic_order": "antiferromagnetic"}, "notes_on_the_results": {"notes": ["Two bands of one spin meet at the valence top, to within 5 meV.", "The magnetic cell is twice as large as the crystal's primitive cell. That folds the bands, so the next band can be the same one, brought from another wavevector.", "A check of the slopes at some points suggests that the interpolation makes the electrons about 8% too heavy."], "on_the_method": {"known_error": "We have no test on magnets or on bands as narrow as its electrons' and holes', whose masses depend strongly on the functional and the U, and whose real carriers often hop as small polarons."}}, "run_times": {"this_property": ["r²SCAN+U+rVV10 single point with band energies, 14 runs (128 atoms, 18 k-points, spin-polarised): from 2.6 min (bands at 14 k-points) to 28 min (bands at 80 k-points) on 16 vCPUs, summing to 2.9 h.", "BoltzTraP2, band interpolation and Boltzmann transport (128 atoms, 80 bands, 216 irreducible k-points): 8 s on 4 vCPUs (AMD EPYC).", "Together these used 46 vCPU-hours."]}}